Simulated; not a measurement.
{"formula": "Ca6Pt5Au", "space_group": "Immm", "property": "orbital make-up of the electronic states", "method": {"name": "r²SCAN, with Löwdin's projections of the states", "program": "our DFT code", "known_error": "In our tests on 61 crystals, our DFT code and VASP agreed within 0.05 eV on a centre and 1 point on a share nine times in ten, but another choice of orbitals often changes a share by 10 to 60% of itself, and typically moves a centre by 0.1 eV, or by 0.3 for an early metal's d and 0.7 for a metal's p."}, "notes": ["Our DFT code projects the states on free atoms' orbitals, made orthogonal by Löwdin's method, and our own script averages over energy, so counts and shares are approximate.", "A shell's centre is the mean energy of the middle 80% of its filled states, over all its element's atoms, and its marks are the means around their 10% and 90% points. Its count includes its share of the bonds, so a formally empty shell has one too.", "Energies are from the Fermi level, and states are counted down to −12 eV. A shell may have gaps between its marks, so its centre is a mean and needn't be a level. Weight in a distant band can pull a mark far out, and the centre too.", "Densities of states are of both spins, and are converged to about 5%, except beside narrow peaks and in dips. Those at the Fermi level are averaged over about 0.1 eV, so beside a steep edge they take in its tail.", "The empty d shell of Ca is projected on for the shares, and not for the counts.", "The d shell of Ca is wide enough to take in part of the neighbours' states, so its weight at the Fermi level can be too high.", "These states are calculated without spin–orbit coupling, which would split Au 5d and Pt 5d."], "caution": "Some of these results are doubtful; see the notes after them.", "values": {"filled_shells": {"Pt 5d": {"electrons_per_atom": 9.5, "centre_eV": -2.63, "lower_mark_eV": -3.5, "upper_mark_eV": -1.7}, "Au 5d": {"electrons_per_atom": 9.8, "centre_eV": -4.77, "lower_mark_eV": -5.0, "upper_mark_eV": -3.9}}, "states_at_the_fermi_level_per_eV_per_atom": 0.15, "mean_states_per_eV_per_atom_in_ranges_from_the_fermi_level": {"−1.5 to 0 eV": 0.36, "−0.3 to 0 eV": 0.15, "0 to 0.3 eV": 0.2, "0 to 1.5 eV": 0.43}, "shares_at_the_fermi_level_percent": {"Ca 3d": 31, "Pt 5d": 20, "Au 5d": 1, "the rest": 48}, "states_at_the_fermi_level_per_eV_per_atom_of_its_element": {"Ca 3d": 0.094, "Pt 5d": 0.074, "Au 5d": 0.019}}, "structure": {"cell": {"a": 4.932, "b": 6.984, "c": 14.799}, "sites": [["Ca", "4g", 0, 0.2428, 0], ["Ca", "8l", 0, 0.2536, 0.33], ["Pt", "2b", 0, 0.5, 0.5], ["Pt", "4i", 0, 0, 0.1663], ["Pt", "4j", 0.5, 0, 0.3366], ["Au", "2c", 0.5, 0.5, 0]], "relaxed_in": "r²SCAN", "starting_structure": "a calculated one from the Alexandria database"}, "ground_state": {"method": "r²SCAN", "program": "our DFT code", "energy_above_hull_meV_per_atom": 31, "magnetic_order": "none"}, "notes_on_the_results": {"notes": ["Within 1.5 eV of the Fermi level the density of states, per eV and atom and averaged over about 0.1 eV, is highest (0.59) at −1.35 eV. Within 1.5 eV of the Fermi level it is lowest (0.15) at −0.10 eV.", "The rest of the states lies in shells that aren't named, such as most elements' outer s, or in no orbital, as between the atoms. At the Fermi level it is so large that the named shells are a poor description. Most metals' empty p shells aren't projected on, so their neighbours' counts and shares take in part of that weight."]}, "run_times": {"this_property": ["Our DFT code, r²SCAN single point with density of states, 2 runs (12 atoms, 8×8×8 k-mesh, 14×14×14 k-mesh for the density of states): 54 to 72 s each on 16 vCPUs (AMD EPYC).", "Of these, the runs added for the analysis of the shells (methods run: r²SCAN) used 14 vCPU-minutes.", "Of these, the runs added for the analysis of the Fermi level (methods run: r²SCAN) used 19 vCPU-minutes.", "A calculation may also rest on runs that weren't added for it."]}}